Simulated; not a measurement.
{"formula": "Te2O3F2", "space_group": "P-1", "property": "point defect", "of": {"defect": "interstitial F"}, "method": {"name": "r²SCAN+rVV10 supercell at one k-point, searched from several starting structures in PBEsol, corrected for its size, and set against HSE06's band edges", "program": "VASP 6.6.1, with our DFT code for the band edges and the permittivity, and pydefect 0.10.1 for the correction", "known_error": "This sort of defect wasn't checked systematically, but donors' levels deeper than 0.1 eV were 0.4 eV from measured ones on average, and anion vacancies' 0.6 eV; formation energies were 0.5 eV off for Schottky and Frenkel pairs, nearly all in halides, and a like calculation of neutral oxygen vacancies was 0.8 eV off."}, "notes": ["Charges from +1 to −1 were calculated, in a supercell of 70 atoms whose images lie 9.9 Å apart. There, at one mean-value k-point, away from Γ, VASP relaxed nine defect structures with PBEsol, and then, with r²SCAN+rVV10, the best at each charge that the defect held. A relaxation stops, often at its first step in the second functional, once it is predicted to gain under 4 meV more in the first or 8 meV in the second, and that gain is counted. One that runs out of steps may have up to 50 meV left. The size correction (after Kumagai and Oba) uses a static permittivity of 8 to 21 by axis.", "Only its likeliest places were calculated, so a lower one may have been missed. Only the nearest neighbours are listed, so longer bonds may be left out. HSE06 often makes so wide a gap too narrow, by a few tenths of an eV or, in the widest, by over 2 eV, so levels may lie further from one edge or both than is given, and one just inside the true gap may be missed. The edges' error also passes into the formation energies of charged states, and of those with a shallow or localised carrier.", "The remaining notes are on the crystal's structure and ground state.", "The gap in r²SCAN+rVV10 is typically 20 to 30% too narrow, by our tests."], "caution": "Some of these results are doubtful; see the notes after them.", "values": {"host_band_gap_eV": 4.66, "stable_charges": [1, -1], "transition_levels": [{"charges": "+1/-1", "above_valence_band_eV": 2.02, "below_conduction_band_eV": 2.64}], "formation_energy_with_fermi_level_at_valence_band_top_eV": {"+1": -0.48, "-1": 3.56}, "formation_energy_with_fermi_level_in_mid_gap_eV": 1.23, "growth_for_these_energies": {"favours_the_defect": "most", "chemical_potentials_from_elements_at_0_K_eV": {"F": -2.53}, "in_equilibrium_with": ["O₂ gas at 1000 K and 1 bar", "solid TeOF₂ from the Materials Project"]}, "opposite_growth": {"chemical_potentials_from_elements_at_0_K_eV": {"F": -2.96}, "in_equilibrium_with": ["elemental Te", "solid TeO₂ from the Materials Project"], "adds_to_formation_energy_eV": 0.43}}, "structure": {"cell": {"a": 5.073, "b": 6.225, "c": 6.821, "alpha": 98.32, "beta": 110.6, "gamma": 92.58}, "sites": [["Te", "2i", 0.1189, 0.4026, 0.2151], ["Te", "2i", 0.364, 0.0279, 0.7552], ["O", "2i", 0.0104, 0.8726, 0.7044], ["O", "2i", 0.14, 0.6838, 0.0665], ["O", "2i", 0.3874, 0.1504, 0.0699], ["F", "2i", 0.1762, 0.4606, 0.708], ["F", "2i", 0.3897, 0.8019, 0.5224]], "relaxed_in": "r²SCAN+rVV10", "starting_structure": "a calculated one from the Materials Project"}, "ground_state": {"method": "r²SCAN+rVV10", "program": "our DFT code", "energy_above_hull_meV_per_atom": 0, "magnetic_order": "none"}, "notes_on_the_results": {"notes": ["Aligned by the mean electrostatic potential, HSE06's valence-band top lies 0.54 eV below r²SCAN+rVV10's, and its conduction-band bottom 0.32 eV above r²SCAN+rVV10's, whose gap is 3.80 eV with the supercell's settings. These values leave out spin–orbit coupling, which narrows the ground state's gap by 0.06 eV. Unless it is said below, a deep level stays put while those edges move, so its depth changes by that edge's shift.", "The level (+1/−1) takes more than one electron at once (negative U), and there the charge 0 lies 0.55 eV higher with its hole self-trapped (and its self-interaction taken out).", "At a charge of −1, it has 1 Te at 2.06 Å, 2 O at 2.41 Å and 1 F at 2.44 Å. At a charge of +1, it has 1 Te at 1.83 Å.", "From its element at 0 K, whatever else that would form, it costs 2.53 eV less.", "These further numbers aren't settled. The distortion that traps the hole costs 1.73 eV, so that its light would peak at 1.45 eV.", "With the Fermi level at the valence-band top, the formation energy is 2.09 eV at a charge of 0. By these runs that charge is never stable.", "F₂ and O₂ are taken as no richer than at 1000 K and 1 bar, and all else is at 0 K. With the Fermi level less than 0.48 eV above the valence-band top, or less than 1.10 eV below the conduction-band bottom, its energy is below zero, so it would form until it had pushed the Fermi level back."]}, "run_times": {"this_property": ["Our DFT code, r²SCAN single point (14 atoms, 48 k-points): 10 s on 4 vCPUs (AMD EPYC).", "Our DFT code, r²SCAN single point (14 atoms, 210 k-points): 9 s on 16 vCPUs (AMD EPYC).", "Our DFT code, r²SCAN single point with band energies, 2 runs (14 atoms): 8 s (112 k-points, bands at 4 k-points) and 11 s (48 k-points, bands at 179 k-points) on 16 vCPUs (AMD EPYC).", "Our DFT code, r²SCAN single point with band energies, 2 runs (14 atoms, 48 k-points): 11 s (bands at 15 k-points) and 12 s (bands at 38 k-points) on 4 vCPUs (AMD EPYC).", "Our DFT code, HSE06 single point with band energies (14 atoms, 36 k-points, bands at 6 k-points): 83 s on 16 vCPUs (AMD EPYC).", "Our DFT code, r²SCAN DFPT Γ-point phonons, permittivity and Born charges with their ground state (14 atoms, 48 k-points, further k-points of its own for the field's response): 34 s on 16 vCPUs (AMD EPYC).", "pydefect, finite-size charge corrections, 18 runs: 2 to 4 s each on 4 vCPUs, summing to 53 s.", "Its runs, timed or not, include those on the perfect crystal, and any on an element, but not those behind its hull of competing phases."]}}